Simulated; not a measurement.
{"formula": "ZnO", "space_group": "P6_3mc", "property": "a dopant's or impurity's charge states, levels and formation energy", "of": {"defect": "Hf on Zn's site"}, "series": ["Guests on Zn's site in ZnO (P6_3mc)", "Hf on Zn's site in different crystals"], "results": {"r²SCAN": {"method": {"name": "r²SCAN supercell at one k-point, searched from several starting structures in PBEsol, corrected for its size, and set against HSE06's band edges, with the energies of the states that are stable or nearly so from a larger supercell of 140 atoms", "program": "VASP 6.6.1 for the supercells and the alignment of the band edges, and our DFT code for the host's permittivities, gap in HSE06 and competing phases, with our own scripts for the search, the relaxations and the size correction", "known_error": "As it's run here, against 33 measured levels of 4d and 5d metals on a site (21 in Si or Ge), this method was 0.18 eV off on average, or 14% of the gap (35% at worst), and mostly too high, where guessing mid-gap is 26% off. Any that it didn't find in the gap (5) count as at its edge. That passed our mark. The tests of the method as it's run here weren't blind: the calculation, and our rules for which values count, were refined after results on those cases had been seen, though nothing was fitted to them. Formation energies were checked only for 8 interstitial 3d metals in Si, and were 0.43 eV (16%) from measured ones on average, and mostly too low.", "formation_energies": "They are VASP's, all raised by 0.12 eV, which is our DFT code's difference from it on single points at a charge of +2, each with its own elements. That is because VASP's PAW files here are lighter."}, "values": {"host_band_gap_in_HSE06_eV": 2.54, "stable_charges": [2, 1, 0], "further_charges_may_be_stable": true, "transition_levels": [{"charges": "+2/+1", "rests_on": "a hydrogen-like model with r²SCAN's band mass", "above_valence_band_eV": 2.41, "below_conduction_band_eV": 0.13, "kind": "shallow donor"}, {"charges": "+1/0", "rests_on": "a hydrogen-like model with r²SCAN's band mass", "above_valence_band_eV": 2.51, "below_conduction_band_eV": 0.03, "kind": "shallow donor"}], "formation_energy_with_fermi_level_at_valence_band_top_eV": {"+2": -3.29, "+1": -0.88, "0": 1.63}, "formation_energy_with_fermi_level_in_mid_gap_eV": -0.75, "growth_for_these_energies": {"favours_the_defect": "most", "chemical_potentials_from_elements_at_0_K_eV": {"Hf": -4.84, "Zn": 0.0}, "in_equilibrium_with": ["elemental Zn", "solid HfO₂ from the Materials Project"]}}, "bader_charges": {"method": "Bader's partition of r²SCAN's density in our DFT code, on VASP's structures and spins, in units of e. They are usually much smaller than formal charges.", "by_the_cell's_charge": {"+2": {"guest": 2.57, "atom_that_it_replaces": 1.29, "nearest_neighbours": [{"element": "O", "count": 4, "mean_charge": -1.3, "in_the_perfect_crystal": -1.29}]}}}, "second_code": {"method": "Our DFT code repeated the stable states in r²SCAN as single points on VASP's structures and spins, with its own PAW files and its own energies of the elements. It then searched each for a lower electronic state, with the spin free and the atoms held. The structures, the band edges, any change in a larger supercell and any hydrogen-like estimate are taken from the first calculation, so those aren't checked.", "formation_energy_from_the_elements_in_mid_gap": {"VASP_eV": -5.71, "dft_eV": -5.59, "difference_as_percent": 2.1}, "search_by_charge": {"+2": "It found no state more than 0.05 eV lower."}}}, "HSE06": {"method": {"name": "HSE06 supercell at one k-point, with the atoms relaxed from where r²SCAN left them after a search in PBEsol, and corrected for its size, with r²SCAN's changes of energy in a larger supercell of 140 atoms", "program": "Our DFT code, after the semilocal runs in VASP 6.6.1, with our own scripts for the search, the relaxations and the size correction", "known_error": "As it's run here, against 33 measured levels of 4d and 5d metals on a site (21 in Si or Ge), this method was 0.12 eV off on average, or 10% of the gap (32% at worst), and mostly too high, where guessing mid-gap is 26% off. Any that it didn't find in the gap (6) count as at its edge. That passed our mark. The tests of the method as it's run here weren't blind: the calculation, and our rules for which values count, were refined after results on those cases had been seen, though nothing was fitted to them."}, "values": {"host_band_gap_eV": 2.54, "stable_charges": [2, 1, 0], "further_charges_may_be_stable": true, "transition_levels": [{"charges": "+2/+1", "rests_on": "a hydrogen-like model with r²SCAN's band mass", "above_valence_band_eV": 2.41, "below_conduction_band_eV": 0.13, "kind": "shallow donor"}, {"charges": "+1/0", "rests_on": "a hydrogen-like model with r²SCAN's band mass", "above_valence_band_eV": 2.51, "below_conduction_band_eV": 0.03, "kind": "shallow donor"}]}}, "DD-RSH-CAM": {"method": {"name": "DD-RSH-CAM supercell at one k-point, with the atoms relaxed from where r²SCAN left them after a search in PBEsol, and corrected for its size, with r²SCAN's changes of energy in a larger supercell of 140 atoms", "program": "Our DFT code, after the semilocal runs in VASP 6.6.1, with our own scripts for the search, the relaxations and the size correction", "known_error": "As it's run here, against 31 measured levels of 4d and 5d metals on a site (21 in Si or Ge), this method was 0.17 eV off on average, or 13% of the gap (32% at worst), and mostly too high, where guessing mid-gap is 25% off. Any that it didn't find in the gap (6) count as at its edge. That passed our mark. It gave no value for 2 more. The tests of the method as it's run here weren't blind: the calculation, and our rules for which values count, were refined after results on those cases had been seen, though nothing was fitted to them."}, "values": {"host_band_gap_eV": 3.94, "stable_charges": [2, 1, 0], "further_charges_may_be_stable": true, "transition_levels": [{"charges": "+2/+1", "rests_on": "a hydrogen-like model with r²SCAN's band mass", "above_valence_band_eV": 3.81, "below_conduction_band_eV": 0.13, "kind": "shallow donor"}, {"charges": "+1/0", "rests_on": "a hydrogen-like model with r²SCAN's band mass", "above_valence_band_eV": 3.91, "below_conduction_band_eV": 0.03, "kind": "shallow donor"}]}}}, "agreement": "The functionals r²SCAN, HSE06 and DD-RSH-CAM agree that this defect can turn positive (a donor level), and that it is stable at a charge of +2, +1 and 0. A level counts here however deep it is, and needn't dope the crystal. Further charges may be stable in each. Of the levels that can be compared, (+2/+1) differs most: r²SCAN, HSE06 and DD-RSH-CAM make it shallow by the same hydrogen-like model, and differ by 2% of the gap. These results aren't independent: the hybrids start from r²SCAN's structures and spins, or from each other's, and try no other charge, and r²SCAN takes HSE06's band edges.", "formation_energy_from_the_elements_in_mid_gap": {"about": "The guest comes from its element at 0 K, and any atom that it replaces returns to its own, so no compound limits their chemical potentials. The Fermi level is in the middle of HSE06's gap, and each method has its own lowest charge there. The elements have r²SCAN's structures and magnetic orders in each method, but for weak moments and moves worth under 0.05 eV, and any change that r²SCAN found in a larger supercell is added in each. Unless it's noted otherwise, the r²SCAN and rev-vdW-DF2 values are VASP's, shifted by our DFT code's difference from it on single points in r²SCAN. The HSE06 value comes from the same code and supercells as its levels, with no dispersion forces. The rev-vdW-DF2 value comes from single points in VASP on r²SCAN's structures and spins, at each charge within 0.5 eV of the lowest in r²SCAN. HSE06's and rev-vdW-DF2's formation energies haven't been checked against measurements. HSE06's value rests on elemental Hf, and a hybrid is poorly suited to a metal with partly filled d bands.", "r²SCAN": {"program": "VASP, shifted towards our DFT code", "charge": 2, "energy_eV": -5.59}, "HSE06": {"program": "our DFT code", "charge": 2, "energy_eV": -5.47, "by_charge_with_fermi_level_at_valence_band_top_eV": {"+2": -8.02}}, "rev-vdW-DF2": {"program": "VASP, shifted towards our DFT code", "charge": 2, "energy_eV": -5.31}, "agreement": {"on_the_sign": "they agree", "spread_eV": 0.28, "spread_as_percent_of_the_mean_size": 5}}, "explaining_quantities": {"about": "These are for the first supercell, and the charges that came out stable, except those whose energy is only an estimate. Each functional relaxes from the last one's structure, and stops once it's predicted to gain under 8 meV more (16 in r²SCAN, after its first step), so distances may be a few hundredths of an Å off its own minimum, or still the last one's. One k-point can split bonds that should be equal, by as much as 6% for a soft centre in a narrow gap, and so a splitting of that size doesn't show a real distortion. A guest's move off its site may be false too. Orbitals are Kohn–Sham ones at the supercell's one k-point, which misses the band edges, and count from that functional's own valence-band top with no correction for the cell's charge, so they aren't transition levels. The nearest atoms needn't all be bonded.", "host_band_edges_on_r²SCAN's_structure_with_the_mean_potentials_aligned": {"r²SCAN": {"valence_band_top_eV": 0.0, "conduction_band_bottom_eV": 1.23}, "HSE06": {"valence_band_top_eV": -0.91, "conduction_band_bottom_eV": 1.63}}, "host_static_permittivity_in_r²SCAN_principal_values": [8.8, 8.8, 9.7], "r²SCAN": {"moments_and_shares": "within VASP's atomic spheres", "nearest_atoms_of_the_replaced_atom_Å": {"O": [1.97, 1.97, 1.97, 1.98]}, "by_charge": {"+2": {"no_atom_moved_in_this_functional": true, "nearest_atoms_Å": {"O": [1.96, 1.96, 1.96, 1.97]}, "guest_off_its_site_Å": 0.04, "largest_move_of_a_host_atom_Å": 0.14, "the_cell's_moment_μB": 0, "highest_filled_orbital": {"eV": -0.18, "percent_on_the_guest": 0}, "lowest_empty_orbital": {"eV": 2.01, "percent_on_the_guest": 1}}}}, "HSE06": {"moments_and_shares": "Hirshfeld's and Voronoi's, in our DFT code", "nearest_atoms_of_the_replaced_atom_Å": {"O": [1.97, 1.97, 1.97, 1.98]}, "by_charge": {"+2": {"nearest_atoms_Å": {"O": [1.95, 1.96, 1.96, 1.97]}, "guest_off_its_site_Å": 0.05, "largest_move_of_a_host_atom_Å": 0.14, "the_cell's_moment_μB": 0, "highest_filled_orbital": {"eV": -0.21, "percent_on_the_guest": 0}, "lowest_empty_orbital": {"eV": 3.29, "percent_on_the_guest": 1}}}}, "DD-RSH-CAM": {"moments_and_shares": "Hirshfeld's and Voronoi's, in our DFT code", "nearest_atoms_of_the_replaced_atom_Å": {"O": [1.97, 1.97, 1.97, 1.98]}, "by_charge": {"+2": {"nearest_atoms_Å": {"O": [1.95, 1.95, 1.96, 1.96]}, "guest_off_its_site_Å": 0.05, "largest_move_of_a_host_atom_Å": 0.13, "the_cell's_moment_μB": 0, "highest_filled_orbital": {"eV": -0.22, "percent_on_the_guest": 0}, "lowest_empty_orbital": {"eV": 4.68, "percent_on_the_guest": 1}}}}}, "structure": {"host": {"relaxed_in": "r²SCAN", "relaxed_by": "our DFT code", "cell": {"a": 3.235, "c": 5.212}, "sites": [["Zn", "2b", "1/3", "2/3", 0], ["O", "2b", "1/3", "2/3", 0.3796]], "starting_structure": "a measured one from the Crystallography Open Database"}, "defect_in_r²SCAN": {"supercell_vectors_Å": [[9.706, 0.0, 0.0], [4.853, 8.406, 0.0], [0.0, 0.0, 10.423]], "the_16_nearest_atoms_from_the_guest_by_charge_Å": {"+2": [["O", 1.62, -0.93, -0.58], ["O", 0.01, 1.87, -0.58], ["O", -1.62, -0.94, -0.58], ["O", -0.01, -0.01, 1.97], ["O", -0.01, -0.01, -3.05], ["Zn", -0.01, 1.92, -2.65], ["Zn", 1.66, -0.97, -2.65], ["Zn", -1.69, -0.98, -2.65], ["Zn", -3.31, 0.03, 0.06], ["Zn", -1.64, -2.88, 0.07], ["Zn", 1.68, 2.86, 0.07], ["Zn", -1.67, 2.87, 0.07], ["Zn", 3.32, 0.03, 0.07], ["Zn", 1.65, -2.88, 0.07], ["Zn", 1.66, -0.97, 2.73], ["Zn", -0.01, 1.92, 2.74]]}}}, "notes": {"on all the methods": ["Charges from +2 to 0 were calculated, in a supercell of 72 atoms whose images lie 9.7 Å apart. There, at one mean-value k-point, away from Γ, VASP relaxed 14 defect structures with PBEsol, and then, with r²SCAN, the best at each charge that the defect held. A relaxation stops, often at its first step in the second functional, once it is predicted to gain under 4 meV more in the first or 8 meV in the second (16 after its first step), and that gain is counted. One that runs out of steps may have up to 50 meV left. The size correction (after Kumagai and Oba) uses a static permittivity of 8.8 to 9.7 by axis. Of the structures in PBEsol, 4 began from random distortions, at a charge of +2. Where PBEsol left other forms near the best there, the lowest few were relaxed in r²SCAN too. That stage found no clearly lower state that is counted.", "At a charge of +2, it has 4 O at 1.96 Å, where Zn had 4 O at 1.97 Å.", "Only the nearest neighbours are listed, so longer bonds may be left out.", "Every value leaves out spin–orbit coupling, which in r²SCAN narrows the host's gap by 0.02 eV (2%). It is strong in the 5d shell of Hf, so any level or spin that involves that shell is less sure.", "The host was relaxed with its symmetry kept. On a coarser k-mesh that both codes took, VASP's gap with the supercell's PAW files differs from our DFT code's in HSE06 by −0.058 eV (−2.3%), and in DD-RSH-CAM by −0.083 eV (−2.1%). The conduction-band bottom is set by our DFT code's gap, so depths below it from VASP's cells would change by as much against VASP's own.", "DD-RSH-CAM's share of exact exchange comes from the electronic permittivity in r²SCAN, and wasn't made self-consistent. Fitted to the screening in the random-phase approximation on r²SCAN's bands, its inverse range is 1.40 Å⁻¹.", "The search can still miss a lower structure. In 91 settled defects of a random sample, twelve further random starting structures at each charge that they held lowered the least energy at some Fermi level by over 0.1 eV in 11, in r²SCAN's first supercell. The median of those falls was 0.4 eV (17% of the gap), and the largest 1.9 eV. Counting unstable charges too, 27 of 424 states fell by over 0.1 eV. This record's values include no such further random structures.", "To scale any error here, 0.1 eV is 3.9% of this crystal's gap in HSE06. The tests and other runs of ours that the methods' notes cite mostly used earlier builds of the programs."], "on r²SCAN": ["Aligned by the mean electrostatic potential, HSE06's valence-band top lies 0.92 eV below r²SCAN's, and its conduction-band bottom 0.40 eV above r²SCAN's, whose gap is 1.23 eV with the supercell's settings. Unless it is said below, a deep level stays put while those edges move, so its depth changes by that edge's shift.", "With r²SCAN, VASP also relaxed the states that are stable or nearly so in a larger supercell, of 140 atoms whose images lie 12.4 Å apart, and corrected them likewise. That changed their energies by −0.06 eV at +2. The results include those changes, while the structures are the first cell's. Any other charge takes the change of the nearest one that was repeated. Counting from the valence-band top, the first cell alone gave (+2/+1) shallow, about 0.13 eV from the conduction-band bottom by a hydrogen-like model; (+1/0) shallow, about 0.034 eV from the conduction-band bottom by a hydrogen-like model.", "The level (+2/+1) is shallow: no deeper state of its electron was found by a search that began in PBEsol, and a hydrogen-like model with a calculated band mass of 0.2 free-electron masses binds it by roughly 0.13 eV. The level (+1/0) is shallow: no deeper state of its electron was found by a search that began in PBEsol, and a hydrogen-like model with a calculated band mass of 0.2 free-electron masses binds it by roughly 0.034 eV.", "Where Hf has a partly filled d or f shell, its levels are less sure, since r²SCAN misplaces such a shell. No run was made at a negative charge, since the search stops where PBEsol shows no level of the defect's own for more electrons, so such a state isn't ruled out.", "O₂ is taken as no richer than at 1000 K and 1 bar, and all else is at 0 K. With the Fermi level less than 1.65 eV above the valence-band top its energy is below zero, so it would form until it had pushed the Fermi level back.", "HSE06 often makes so wide a gap too narrow, by a few tenths of an eV or, in the widest, by over 2 eV, so levels may lie further from one edge or both than is given, and one just inside the true gap may be missed. The edges' error also passes into the formation energies of charged states, and of those with a shallow or localised carrier.", "The chemical potentials rest on energies at 0 K in r²SCAN, by our DFT code, of the elements, the host and any competing phases, each relaxed within its symmetry and searched for lower magnetic states in small cells. Those phases were picked from lists of known and predicted crystals by earlier calculations and learned potentials' estimates, so one may have been missed. Unmeasured cells that seem to be only the host with a little of the guest weren't counted."], "on HSE06": ["Our DFT code then relaxed the perfect cell and two of the defect's structures in HSE06, on the same lattice. The perfect cell's atoms moved by up to 0.01 Å, which gained 0.00 eV, and the defect's structures were given the same moves beforehand. The valence-band top and the gap of 2.54 eV are HSE06's by our DFT code for the crystal's own cell, whose atoms were relaxed likewise, but on a k-mesh and with its symmetry kept. That hardly changed the gap.", "At each structure's end our DFT code searched for a lower electronic state, with the net spin free. The atoms were held in that search, so it can miss a state that is lower only once they have moved. For the states that count it found none more than 0.03 eV lower.", "With r²SCAN, VASP also relaxed the states that are stable or nearly so in a larger supercell, of 140 atoms whose images lie 12.4 Å apart, and corrected them likewise. That changed their energies by −0.06 eV at +2. HSE06 wasn't run in that cell, and its energies at those charges are given the same changes. Any other charge takes the change of the nearest one that was repeated.", "As the Fermi level rises through the gap, the defect's charge goes from +2 to +1, then 0. (+2/+1) is shallow: no deeper state of its electron was found, and a hydrogen-like model with a calculated band mass of 0.2 free-electron masses binds it by roughly 0.13 eV. (+1/0) is shallow: no deeper state of its electron was found, and a hydrogen-like model with a calculated band mass of 0.2 free-electron masses binds it by roughly 0.034 eV. No negative state was found to be stable in the gap.", "Counting from the valence-band top, the study from r²SCAN's energies, in the same gap, has (+2/+1) shallow, about 0.13 eV from the conduction-band bottom by a hydrogen-like model; (+1/0) shallow, about 0.034 eV from the conduction-band bottom by a hydrogen-like model.", "In HSE06 some of the charge is in a band at a charge of +1, so that state is left out.", "The defect's own relaxation in HSE06 gained 0.01 eV at +2.", "Where Hf has a partly filled d or f shell, its levels are less sure, since its starting structures and spins come from semilocal functionals, and a hybrid too can misplace such a shell. No run was made at a negative charge, since the search stops where PBEsol shows no level of the defect's own for more electrons, so such a state isn't ruled out.", "These further numbers aren't settled. A state at a charge of +1 isn't counted, since some of the charge is in a band. If it is counted, then by HSE06's own states, at +2 and +1, (+2/+1) lies 0.12 eV inside the conduction band. The energy of so spread an electron depends on the cell. At its one k-point, the perfect crystal's lowest empty level lies 0.87 eV above the conduction-band bottom, and the electron gains up to 0.15 eV by exchange with itself.", "A shallow level's depth isn't the hybrid's own, since the model takes the mass and permittivity that the study in r²SCAN used. HSE06 often makes so wide a gap too narrow, by a few tenths of an eV or, in the widest, by over 2 eV, so levels may lie further from one edge or both than is given, and one just inside the true gap may be missed."], "on DD-RSH-CAM": ["Our DFT code then relaxed the perfect cell and two of the defect's structures in DD-RSH-CAM, on the same lattice. The perfect cell's atoms moved by up to 0.01 Å, which gained 0.01 eV, and the defect's structures were given the same moves beforehand. The valence-band top and the gap of 3.94 eV are DD-RSH-CAM's by our DFT code for the crystal's own cell, whose atoms were relaxed likewise, but on a k-mesh and with its symmetry kept. That hardly changed the gap. DD-RSH-CAM's share of exact exchange falls from 100% at short range to 23% at long range, which is the inverse of the crystal's electronic permittivity, and is half way between at 0.3 Å.", "At each structure's end our DFT code searched for a lower electronic state, with the net spin free. The atoms were held in that search, so it can miss a state that is lower only once they have moved. For the states that count it found none more than 0.03 eV lower.", "With r²SCAN, VASP also relaxed the states that are stable or nearly so in a larger supercell, of 140 atoms whose images lie 12.4 Å apart, and corrected them likewise. That changed their energies by −0.06 eV at +2. DD-RSH-CAM wasn't run in that cell, and its energies at those charges are given the same changes. Any other charge takes the change of the nearest one that was repeated.", "As the Fermi level rises through the gap, the defect's charge goes from +2 to +1, then 0. (+2/+1) is shallow: no deeper state of its electron was found, and a hydrogen-like model with a calculated band mass of 0.2 free-electron masses binds it by roughly 0.13 eV. (+1/0) is shallow: no deeper state of its electron was found, and a hydrogen-like model with a calculated band mass of 0.2 free-electron masses binds it by roughly 0.034 eV. No negative state was found to be stable in the gap.", "Counting from the valence-band top, the study from r²SCAN's energies, in HSE06's gap of 2.5 eV, has (+2/+1) shallow, about 0.13 eV from the conduction-band bottom by a hydrogen-like model; (+1/0) shallow, about 0.034 eV from the conduction-band bottom by a hydrogen-like model.", "In DD-RSH-CAM some of the charge is in a band at a charge of +1, so that state is left out.", "The defect's own relaxation in DD-RSH-CAM gained 0.01 eV at +2.", "Where Hf has a partly filled d or f shell, its levels are less sure, since its starting structures and spins come from semilocal functionals, and a hybrid too can misplace such a shell. No run was made at a negative charge, since the search stops where PBEsol shows no level of the defect's own for more electrons, so such a state isn't ruled out.", "These further numbers aren't settled. A state at a charge of +1 isn't counted, since some of the charge is in a band. If it is counted, then by DD-RSH-CAM's own states, at +2 and +1, (+2/+1) lies 0.18 eV below the conduction-band bottom. The energy of so spread an electron depends on the cell. At its one k-point, the perfect crystal's lowest empty level lies 0.88 eV above the conduction-band bottom, and the electron gains up to 0.43 eV by exchange with itself.", "A shallow level's depth isn't the hybrid's own, since the model takes the mass and permittivity that the study in r²SCAN used. In our tests on oxides of Zn, Cd or main-group metals, DD-RSH-CAM's gap was usually wider than the measured one, in nine of them by 0.7 eV on average. So this gap may be too wide, and levels may lie nearer one edge or both than is given."]}, "run_times": ["HSE06 single point, with a search for lower states, in our DFT code (72 atoms): 217 s on 8 vCPUs (AMD EPYC).", "HSE06 relaxation, with a search for lower states, in our DFT code, 3 runs (72 atoms): 137 to 512 s each on 8 vCPUs (AMD EPYC).", "HSE06 band edges of the host in our DFT code (4 atoms): 7 s on 16 vCPUs (AMD EPYC).", "HSE06 relaxation of the host's own cell in our DFT code (4 atoms): 24 s on 8 vCPUs (Intel Xeon).", "HSE06 band edges of the host in our DFT code (4 atoms): 31 s on 8 vCPUs (Intel Xeon).", "DD-RSH-CAM single point, with a search for lower states, in our DFT code (72 atoms): 311 s on 8 vCPUs (AMD EPYC).", "DD-RSH-CAM relaxation, with a search for lower states, in our DFT code, 3 runs (72 atoms): 222 to 1,244 s each on 8 vCPUs (AMD EPYC).", "DD-RSH-CAM band edges of the host in our DFT code (4 atoms): 9 s on 16 vCPUs (AMD EPYC).", "DD-RSH-CAM relaxation of the host's own cell in our DFT code (4 atoms): 46 s on 8 vCPUs (Intel Xeon).", "DD-RSH-CAM band edges of the host in our DFT code (4 atoms): 44 s on 8 vCPUs (Intel Xeon).", "HSE06 single point of a reference in our DFT code, 2 runs (2 atoms): 28 to 61 s each on 8 vCPUs (AMD EPYC).", "r²SCAN single point, with a search for lower states, in our DFT code, 2 runs (72 atoms): 30 to 44 s each on 8 vCPUs (AMD EPYC).", "r²SCAN single point of a reference in our DFT code, 2 runs (2 atoms): 6 to 7 s each on 8 vCPUs (AMD EPYC)."]}